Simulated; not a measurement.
{"series": "Sb adatoms on faces of Fe", "what_changes": "the face", "about": "These values are gathered from the members' own records, and the series may have further members that aren't given here. A pair of members is compared in the methods that have both. The methods disagree on it if two put it in opposite orders, each by more than any stated margin, and it's otherwise too close to tell if one is within that margin. Signs are counted likewise. A percentage is null where the mean size is within the margin. Agreement between methods doesn't show that they're right.", "quantities": [{"quantity": "barrier for hopping, in the easiest direction, in eV", "methods_and_checks": ["Plane-wave PAW in the DFT code. Sites and paths were searched on a learned potential that was corrected to each member's first method, and were converged in every semilocal one, while any hybrid's values are single points. A barrier for hopping is the highest saddle on the lowest route that was found from the adatom's lowest site to a copy of it, less that site's energy. On flat faces, mostly of metals, r²SCAN+rVV10's barriers have a median error of 26% against 87 measurements, which misses our mark of 20%."], "members": [{"member": "Fe(100)", "RPBE": 0.891, "r²SCAN+rVV10": 1.241}, {"member": "Fe(110)", "RPBE": 0.255, "r²SCAN+rVV10": 0.307}], "agreement": {"margin": 0.02, "r²SCAN+rVV10 against RPBE": {"on_each_member's_sign": {"agree": 2, "disagree": 0}, "on_each_pair's_order": {"agree": 1, "disagree": 0}, "mean_difference": 0.201, "mean_absolute_difference_as_percent_of_the_mean_size": 35.1, "mean_absolute_difference_in_changes_between_members_as_percent_of_their_mean_size": 46.9}}}, {"quantity": "adsorption energy, in eV", "methods_and_checks": ["Plane-wave PAW in the DFT code. Sites and paths were searched on a learned potential that was corrected to each member's first method, and were converged in every semilocal one, while any hybrid's values are single points. An adsorption energy is from the clean slab and the free atom, and is negative where the atom binds. Against 26 measured adsorption energies of metal atoms, nearly all on metals, r²SCAN+rVV10's median error is 26% (0.53 eV; always guessing the measured median gives 15%), and it binds too strongly in 21. That misses our mark of 10%."], "members": [{"member": "Fe(100)", "RPBE": -3.823, "r²SCAN+rVV10": -4.615}, {"member": "Fe(110)", "RPBE": -3.76, "r²SCAN+rVV10": -4.48}], "agreement": {"margin": 0.02, "r²SCAN+rVV10 against RPBE": {"on_each_member's_sign": {"agree": 2, "disagree": 0}, "on_each_pair's_order": {"agree": 1, "disagree": 0}, "mean_difference": -0.756, "mean_absolute_difference_as_percent_of_the_mean_size": 19.9, "mean_absolute_difference_in_changes_between_members_as_percent_of_their_mean_size": 114.3}}}]}